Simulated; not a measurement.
{"formula": "Sr5Rh2Ag", "space_group": "I4/mcm", "property": "relaxed structure and formation energy", "method": {"name": "r²SCAN", "program": "dft", "known_error": "On alloys and other crystals with few anions or none in our tests, it missed measured formation enthalpies by 0.05 eV per atom and volumes by 1.5% on average. Its competing phases and elements may have used any of our builds. Put on one zero, their energies agreed within 0.13 meV per atom in nine of ten, but about one magnetic run in fifty ended in another state."}, "notes": ["A learned potential took the relaxation's first steps, and DFT finished it. No distortion of lower symmetry was looked for, except any that an order of spins or orbitals brings, so the crystal may be unstable against one.", "The hull is built from a list of measured and predicted phases of these elements, in the same method. Most of those were relaxed by a learned potential and then loosely by DFT, which in a few left the potential's cell as it was.", "In our tests the cohesive energies of 22 transition metals missed by 0.4 eV per atom on average, and a compound carries its elements' errors in proportion.", "The states at the Fermi level are averaged over about 0.1 eV.", "A label such as Sr1 counts that element's sites, in the structure's order.", "The formation energy is relative to fcc Sr (ferromagnetic in r²SCAN, unlike the real metal; the moments lower that metal by about 8 meV per Sr atom), fcc Rh and fcc Ag.", "Our list of phases has no other structure of this formula, so none was compared."], "values": {"formation_energy_eV_per_atom": -0.232, "energy_above_hull_meV_per_atom": 0, "cohesive_energy_eV_per_atom": 3.07, "band_gap_eV": 0.0, "states_at_fermi_level_per_eV_per_atom": 0.66, "unenhanced_sommerfeld_coefficient_mJ_per_K2_per_mol_of_atoms": 1.56, "density_g_per_cm3": 4.92, "volume_Å3_per_atom": 31.7, "magnetic_order": "none", "dimensions_of_bonding": 3, "is_polar": false, "nearest_neighbours_Å": {"Rh–Rh": 2.68, "Sr–Rh": 3.12, "Sr–Ag": 3.52}, "neighbours": {"Sr1": "4 Rh at 3.27 Å, 8 Sr at 3.64 Å and 2 Ag at 3.81 Å", "Sr2": "3 Rh (2 at 3.12 and 1 at 3.19 Å), 2 Ag at 3.52 Å and 5 Sr at 3.64 to 4.04 Å", "Rh": "1 Rh at 2.68 Å and 8 Sr (4 at 3.12, 2 at 3.19 and 2 at 3.27 Å)", "Ag": "10 Sr (8 at 3.52 and 2 at 3.81 Å)"}, "lowest_mixture_of_other_formulas": [{"formula": "Sr5Rh2", "space_group": "C2/c", "share_of_atoms": 0.656, "formation_energy_eV_per_atom": -0.195, "structure_is_from": "Alexandria"}, {"formula": "SrAg", "space_group": "Pnma", "share_of_atoms": 0.25, "formation_energy_eV_per_atom": -0.289, "structure_is_from": "the Materials Project"}, {"formula": "SrRh2", "space_group": "Fd-3m", "share_of_atoms": 0.094, "formation_energy_eV_per_atom": -0.278, "structure_is_from": "the Materials Project"}], "energy_above_that_mixture_meV_per_atom": -5}, "structure": {"cell": {"a": 8.158, "c": 15.243}, "sites": [["Sr", "4c", 0, 0, 0], ["Sr", "16l", 0.1698, 0.6698, 0.1326], ["Rh", "8h", 0.384, 0.884, 0], ["Ag", "4a", 0, 0, 0.25]], "relaxed_in": "r²SCAN", "before_relaxation": {"source": "a guess, made by putting other elements into another crystal's structure, and relaxing or resizing it with learned potentials", "space_group": "I4/mcm", "cell": {"a": 8.145, "c": 15.221}, "sites": [["Sr", "4c", 0, 0, 0], ["Sr", "16l", 0.1702, 0.6702, 0.1342], ["Rh", "8h", 0.3865, 0.8865, 0], ["Ag", "4a", 0, 0, 0.25]]}}, "notes_on_the_results": {"notes": ["The relaxed crystal is itself among the listed phases, one built by analogy with a form of Ba₅Rh₂Ag.", "No lower state came from starting with parallel or opposed spins. The first, coarse run had moments, which died in the relaxation."]}, "run_times": {"relaxation_and_ground_state": ["The learned potential PET-MAD, first guess at the structure, which DFT may not use (16 atoms): 12 s on 4 vCPUs (AMD EPYC).", "r²SCAN single point, 7 runs (16 atoms): from 8 s (75 k-points, light settings) to 55 s (75 k-points, spin-polarised, light settings) on 4 vCPUs, summing to 4.0 min.", "r²SCAN single point, 6 runs: from 14 s (16 atoms, 75 k-points, spin-polarised, light settings) to 81 s (32 atoms, 54 k-points, spin-polarised, light settings) on 16 vCPUs, summing to 4.0 min.", "r²SCAN relaxation, 2 runs (16 atoms, 75 k-points, spin-polarised, 6 steps): 46 to 49 s each on 16 vCPUs (Intel Xeon).", "r²SCAN single point with band energies (16 atoms, 5×5×5 k-mesh, bands at 61 k-points): 26 s on 16 vCPUs (Intel Xeon).", "Together these used 1.9 vCPU-hours."]}}